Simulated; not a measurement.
{"formula": "La3GaO6", "space_group": "Cmc2_1", "property": "point defect", "of": {"defect": "Si on Ga's site"}, "method": {"name": "r²SCAN supercell at one k-point, searched from several starting structures in PBEsol, corrected for its size, and set against HSE06's band edges", "program": "VASP 6.6.1, with our DFT code for the band edges and the permittivity, and pydefect 0.10.1 for the correction", "known_error": "Twenty donors' levels were 0.15 eV from measured ones on average, but the seven deeper than 0.1 eV were 0.4 off and the worst 1.4; formation energies were 0.5 eV off for Schottky and Frenkel pairs, nearly all in halides, and a like calculation of neutral oxygen vacancies was 0.8 eV off."}, "notes": ["Charges from +1 to −1 were calculated, in a supercell of 60 atoms whose images lie 9.5 Å apart. There, at one mean-value k-point, away from Γ, VASP relaxed eleven defect structures with PBEsol, and then, with r²SCAN, the best at each charge that the defect held. A relaxation stops, often at its first step in the second functional, once it is predicted to gain under 4 meV more in the first or 8 meV in the second, and that gain is counted. One that runs out of steps may have up to 50 meV left. The size correction (after Kumagai and Oba) uses a static permittivity of 16.4 to 18.5 by axis.", "The remaining notes are on the crystal's structure and ground state.", "The gap in r²SCAN is typically 20 to 30% too narrow, by our tests."], "caution": "Some of these results are doubtful; see the notes after them.", "structure": {"cell": {"a": 9.404, "b": 11.829, "c": 5.684}, "sites": [["La", "4a", 0, 0.1053, 0], ["La", "8b", 0.1937, 0.3929, 0.0375], ["Ga", "4a", 0, 0.3085, 0.5752], ["O", "4a", 0, 0.286, 0.2537], ["O", "4a", 0, 0.4547, 0.6992], ["O", "8b", 0.1516, 0.2402, 0.7365], ["O", "8b", 0.159, 0.0114, 0.2719]], "relaxed_in": "r²SCAN", "starting_structure": "a calculated one from the Materials Project"}, "values": {"host_band_gap_eV": 5.48, "stable_charges": [1], "further_charges_may_be_stable": true, "transition_levels": [], "formation_energy_with_fermi_level_at_valence_band_top_eV": {"+1": -3.34}, "formation_energy_with_fermi_level_in_mid_gap_eV": -0.6, "growth_for_these_energies": {"favours_the_defect": "most", "chemical_potentials_from_elements_at_0_K_eV": {"Si": -2.7, "Ga": 0.0}, "in_equilibrium_with": ["elemental Ga", "solid La₄SiO₈ (structure by analogy)"]}}, "ground_state": {"method": "r²SCAN", "program": "our DFT code", "energy_above_hull_meV_per_atom": 0, "magnetic_order": "none"}, "notes_on_the_results": {"notes": ["Aligned by the mean electrostatic potential, HSE06's valence-band top lies 0.68 eV below r²SCAN's, and its conduction-band bottom 0.35 eV above r²SCAN's, whose gap is 4.45 eV with the supercell's settings. Unless it is said below, a deep level stays put while those edges move, so its depth changes by that edge's shift.", "At a charge of +1, it has 4 O at 1.65 Å, where Ga had 4 O at 1.85 to 1.88 Å. At a charge of −1, it has 4 O at 1.64 Å, where Ga had 4 O at 1.85 to 1.88 Å.", "The following capture's numbers are only for information, and aren't settled, since the energy of one of its two charges isn't. At a charge of 0 the defect can capture a hole from the valence-band top, which frees 4.66 eV. The atoms then move, by 4.4 amu^½ Å in mass-weighted distance, and give 1.69 eV to phonons, so the emission peaks at 2.97 eV. Of that relaxation, 0.32 eV is the correction for the cell's size, mostly for the ions' polarisation beyond it. The motion and its forces are only those within the cell. By the forces that set off that motion, the phonons' mean energy is 49 meV, and so the Huang–Rhys factor is 35. That makes the band 0.68 eV wide at half its height in the cold, and 0.79 eV at 300 K. The two states' parabolas cross 1.3 eV up, which is the classical barrier to capture without light. Any error in HSE06's gap passes into these energies. This capture is at the level (+1/0), 4.66 eV above the valence-band top and 0.82 eV below the conduction-band bottom. That isn't among the levels above, since the state at a charge of 0 misses being stable by 0.02 eV where it comes nearest. In that state the electron traps itself. 31% of its orbital is on one Ga, with 38% in all on three O and 9% on one La nearby. The Ga's 4 bonds to O, of 1.86 to 1.89 Å, lengthen by between 0.09 and 0.16 Å. The Ga moves 0.30 Å relative to those neighbours.", "Much of the conduction-band bottom lies on La, whose 4f levels r²SCAN misplaces, so the defect's levels are less sure than usual.", "At a charge of −1, but for the move of the conduction-band bottom to HSE06's, electrons are bound hardly more deeply than in the perfect crystal, if at all, and may lie on the host. So that charge isn't counted. Whether a charge more negative than +1 is stable isn't known, since that turns on an energy that this method can't give.", "These numbers aren't settled, and are only for information. With the Fermi level at the valence-band top, the formation energy came out at 1.32 eV at a charge of 0 and 5.94 eV at −1. Counted from the valence-band top, the runs put the level (+1/−1) at 4.64 eV.", "O₂ is taken as no richer than at 1000 K and 1 bar, and all else is at 0 K. With the Fermi level less than 3.34 eV above the valence-band top its energy is below zero, so it would form until it had pushed the Fermi level back.", "Only the nearest neighbours are listed, so longer bonds may be left out. HSE06 often makes so wide a gap too narrow, by a few tenths of an eV or, in the widest, by over 2 eV, so levels may lie further from one edge or both than is given, and one just inside the true gap may be missed. The edges' error also passes into the formation energies of charged states, and of those with a shallow or localised carrier."]}, "run_times": {"this_property": ["Our DFT code, r²SCAN single point (20 atoms, 32 k-points): 17 s on 4 vCPUs (AMD EPYC).", "Our DFT code, HSE06 single point with band energies (20 atoms, 16 k-points, bands at 1 k-point): 1.8 min on 16 vCPUs (AMD EPYC).", "Our DFT code, r²SCAN single point with band energies (20 atoms, 54 k-points, bands at 4 k-points): 24 s on 4 vCPUs (AMD EPYC).", "Our DFT code, r²SCAN DFPT Γ-point phonons, permittivity and Born charges with their ground state (20 atoms, 32 k-points, further k-points of its own for the field's response): 55 s on 16 vCPUs (AMD EPYC).", "pydefect, finite-size charge corrections, 17 runs: 2 to 3 s each on 4 vCPUs, summing to 40 s.", "Its runs, timed or not, include those on the perfect crystal, and any on an element, but not those behind its hull of competing phases."]}}